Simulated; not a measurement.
{"formula": "TlBaMnBr5", "space_group": "C2/c", "property": "magnetic ground state among collinear orders", "method": {"name": "r²SCAN+U+rVV10 (U = 1.7 eV on Mn)", "program": "dft", "known_error": "On oxides and halides with a U in our tests, it told rightly whether a magnet has a net moment or is an antiferromagnet in 158 of 184, missed measured ordered moments by 0.3 μB on average, and gave an order to 10 of 11 that really have none. Its competing phases and elements may have used any of our builds. Put on one zero, their energies agreed within 0.13 meV per atom in nine of ten, but about one magnetic run in fifty ended in another state."}, "notes": ["The moments are spins alone, and a site's is that within a sphere whose radius is about 0.4 of its atom's shortest bond.", "The values with spin–orbit coupling rest on a further run, with no atom moved and the spins started along c. All the others leave it out.", "In our tests on five chlorides and bromides, the gap in r²SCAN with a U was up to 1.5 eV too narrow.", "With spin–orbit coupling a gap in r²SCAN+U+rVV10 is usually too narrow, so it needn't be nearer the real one than the gap without."], "caution": "Some of these results are doubtful; see the notes after them.", "structure": {"cell": {"a": 9.517, "b": 13.19, "c": 10.412, "beta": 109.88}, "sites": [["Tl", "4e", 0, 0.365, 0.25], ["Ba", "4a", 0, 0, 0], ["Mn", "4e", 0, 0.6811, 0.25], ["Br", "4e", 0, 0.1258, 0.25], ["Br", "8f", 0.1482, 0.206, 0.6493], ["Br", "8f", 0.1568, 0.4266, 0.9479]], "relaxed_in": "r²SCAN+U+rVV10 (U = 1.7 eV on Mn)", "starting_structure": "a calculated one from the Alexandria database"}, "values": {"magnetic_order": "antiferromagnetic", "kind_of_order_is_decided_in_this_method": false, "net_moment_μB_per_formula_unit": 0.0, "site_moments_μB": {"Mn": [4.43, -4.43]}, "with_spin_orbit": {"sizes_of_spin_moments_μB": {"Mn": 4.43}}, "without_it_on_the_same_k_points": {"sizes_of_spin_moments_μB": {"Mn": 4.43}}, "list_of_orders": [{"order": "spins opposed in half of the Mn–Mn pairs at 6.02 Å and none at 7.07 Å", "energy_meV_per_magnetic_atom": -0.3}, {"order": "spins opposed in none of the Mn–Mn pairs at 6.02 Å and half at 7.07 Å", "energy_meV_per_magnetic_atom": -0.3}, {"order": "spins opposed in all of the Mn–Mn pairs at 6.02 Å and half at 7.07 Å", "energy_meV_per_magnetic_atom": -0.3}, {"order": "spins opposed in half of the Mn–Mn pairs at 6.02 Å and all at 7.07 Å", "energy_meV_per_magnetic_atom": -0.2}, {"order": "the ground state's order (spins opposed in all of the Mn–Mn pairs at 6.02 Å and all at 7.07 Å)", "energy_meV_per_magnetic_atom": -0.2}, {"order": "parallel spins", "energy_meV_per_magnetic_atom": 0}]}, "ground_state": {"method": "r²SCAN+U+rVV10", "program": "dft", "energy_above_hull_meV_per_atom": 131}, "notes_on_the_results": {"notes": ["By their coarse meshes of k-points, the list's energies can be several meV off.", "The lowest orders that were compared lie within 1 meV per magnetic atom of each other, so in this method the crystal would order only below about 10 K, if at all, unless other pairs of spins couple more strongly.", "The magnetic order is undecided, since the lowest states are too close to rank with confidence. One of them has a net moment of 5.0 μB per formula unit, and the values are for another. Spins are opposed in all of the Mn–Mn pairs at 6.02 Å and in all at 7.07 Å. The spins form alternating (001) layers, 4.9 Å apart. With its spins parallel, the net moment is 5.00 μB per formula unit, which counts the spin outside the spheres too.", "This is the lowest state found from 14 collinear starts. The list's distances and energies, per Mn, are from rougher runs with fewer k-points, on the structure relaxed from parallel spins. With the full k-points, and relaxed only where that promised a gain, this state lies 0.1 meV per Mn below parallel spins. Relaxing this order promised next to no gain, so its structure is the one to which the parallel start relaxed. The order that is lowest in the list has no final run to set against this one, so the pattern of the opposed spins is in doubt. The gap depends on the order: in r²SCAN+U+rVV10 and on the same k-points, another state, with a net moment of 5.0 μB per formula unit, has a gap that is 0.07 eV narrower. The list leaves out further states, from −0.1 up."]}}